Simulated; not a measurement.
{"formula": "K3OI", "space_group": "Pm-3m", "property": "point defect", "of": {"defect": "Ba on K's site"}, "method": {"name": "r²SCAN+rVV10 supercell at one k-point, searched from several starting structures in PBEsol, relaxed in VASP, given its energies by single points in our DFT code, corrected for its size, and set against HSE06's band edges", "program": "VASP 6.6.1 for the supercells' structures, with our DFT code for their energies, our DFT code for the band edges and the permittivity, and pydefect 0.10.1 for the correction", "known_error": "Twenty donors' levels were 0.15 eV from measured ones on average, but the seven deeper than 0.1 eV were 0.4 off and the worst 1.4; formation energies were 0.5 eV off for Schottky and Frenkel pairs, nearly all in halides, and a like calculation of neutral oxygen vacancies was 0.8 eV off. All those tests but the oxygen vacancies' had VASP's energies for the supercells, and not our DFT code's. The cells weren't relaxed again in our DFT code, which would usually change the energies only slightly."}, "notes": ["Charges from +1 to −1 were calculated, in a supercell of 50 atoms whose images lie 11.7 Å apart. There, at one mean-value k-point, away from Γ, VASP relaxed nine defect structures with PBEsol, and then, with r²SCAN+rVV10, the best at each charge that the defect held. A relaxation stops, often at its first step in the second functional, once it is predicted to gain under 4 meV more in the first or 8 meV in the second, and that gain is counted. One that runs out of steps may have up to 50 meV left. The size correction (after Kumagai and Oba) uses a static permittivity of 7.8.", "Only the nearest neighbours are listed, so longer bonds may be left out.", "The remaining notes are on the crystal's structure and ground state.", "The gap in r²SCAN+rVV10 is typically 20 to 30% too narrow, by our tests."], "caution": "Some of these results are doubtful; see the notes after them.", "values": {"host_band_gap_eV": 2.37, "stable_charges": [1, 0], "further_charges_may_be_stable": true, "transition_levels": [{"charges": "+1/0", "above_valence_band_eV": 2.3, "below_conduction_band_eV": 0.08, "kind": "shallow donor"}], "formation_energy_with_fermi_level_at_valence_band_top_eV": {"+1": -0.68, "0": 1.62}, "formation_energy_with_fermi_level_in_mid_gap_eV": 0.51, "growth_for_these_energies": {"favours_the_defect": "most", "chemical_potentials_from_elements_at_0_K_eV": {"Ba": -1.94, "K": 0.0}, "in_equilibrium_with": ["elemental K", "solid K₁₀O₃I₄ from Alexandria", "solid BaO from the Materials Project"]}}, "structure": {"cell": {"a": 5.25}, "sites": [["K", "3c", 0, 0.5, 0.5], ["O", "1b", 0.5, 0.5, 0.5], ["I", "1a", 0, 0, 0]], "relaxed_in": "r²SCAN+rVV10", "starting_structure": "a measured one from the Crystallography Open Database"}, "ground_state": {"method": "r²SCAN+rVV10", "program": "our DFT code", "energy_above_hull_meV_per_atom": 0, "magnetic_order": "none"}, "notes_on_the_results": {"notes": ["Aligned by the mean electrostatic potential, HSE06's valence-band top lies 0.67 eV below r²SCAN+rVV10's, and its conduction-band bottom 0.18 eV above r²SCAN+rVV10's, whose gap is 1.51 eV with the supercell's settings. These values leave out spin–orbit coupling, which hardly changes the ground state's gap. Unless it is said below, a deep level stays put while those edges move, so its depth changes by that edge's shift.", "The formation energies and levels are from single points in our DFT code with r²SCAN+rVV10, at the same k-point, on the structures that VASP relaxed: the perfect cell's and the defect's at a charge of +1. The elements' energies are our DFT code's too, as the chemical potentials are. The structures, the spins, the orbitals that decide which states count and the band masses are VASP's. So are r²SCAN's own gap and band edges above.", "The level (+1/0) is shallow: no deeper state of its electron was found by a search that began in PBEsol, and a hydrogen-like model with a calculated band mass of 0.35 free-electron masses binds it by roughly 0.077 eV.", "At a charge of +1, it has 2 O at 2.50 Å, where K had 2 O at 2.62 Å.", "At a charge of −1 the extra electrons spread widely from each of the search's usual starting structures that settled in PBEsol, whose conduction band lies too low. So three distorted starting structures were relaxed again at a k-point where that band lies 0.61 eV higher. None gave a settled structure with those electrons localised in the gap. A DX centre isn't ruled out.", "I₂ and O₂ are taken as no richer than at 1000 K and 1 bar, and all else is at 0 K. With the Fermi level less than 0.68 eV above the valence-band top its energy is below zero, so it would form until it had pushed the Fermi level back.", "The remaining notes are on the crystal's structure and ground state.", "Learned potentials relaxed some other structures of this formula and put them higher, and DFT didn't calculate them, so one may still be lower."]}, "run_times": {"this_property": ["Our DFT code, r²SCAN single point, 2 runs (5 atoms): 5 s (54 k-points) and 5 s (256 k-points) on 4 vCPUs (AMD EPYC).", "Our DFT code, r²SCAN single point with band energies, 2 runs (5 atoms, 54 k-points): 5 s (bands at 2 k-points) and 7 s (bands at 36 k-points) on 4 vCPUs (AMD EPYC).", "Our DFT code, HSE06 single point (5 atoms, 54 k-points): 9 s on 16 vCPUs (AMD EPYC).", "Our DFT code, r²SCAN single point with band energies (5 atoms, 128 k-points, bands at 4 k-points): 6 s on 4 vCPUs (AMD EPYC).", "Our DFT code, r²SCAN DFPT Γ-point phonons, permittivity and Born charges with their ground state (5 atoms, 5×5×5 k-mesh, further k-points of its own for the field's response): 32 s on 4 vCPUs (AMD EPYC).", "pydefect, finite-size charge corrections, 9 runs: 2 s each on 4 vCPUs (AMD EPYC), summing to 18 s.", "Our DFT code, r²SCAN+rVV10 single point, 2 runs (50 atoms, 1 k-point): 8 s and 23 s (charged cell) on 4 vCPUs (Intel Xeon).", "Our DFT code, r²SCAN+rVV10 single point with band energies (5 atoms, 128 k-points, bands at 4 k-points): 5 s on 4 vCPUs (Intel Xeon).", "Its runs, timed or not, include those on the perfect crystal, and any on an element, but not those behind its hull of competing phases."]}}